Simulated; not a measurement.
{"formula": "Ba7In2P", "space_group": "C2/c", "property": "electric field gradients and quadrupole couplings", "method": {"name": "r²SCAN", "program": "dft", "known_error": "These runs use the DFT code's usual PAW data, as the ground state did."}, "notes": ["The gradients are for atoms at rest. Vzz is the tensor's principal value of largest size. A coupling is the size of eQVzz/h, for the isotope's tabulated quadrupole moment Q (Stone, IAEA, INDC(NDS)-0833, 2021). A site's number counts its element's sites in the structure's order.", "Spin–orbit coupling is left out, which can move the gradients at and beside In. In our tests it moved some heavy elements' by next to nothing, and Bi's in Bi₂Se₃ by over half.", "The gradients are those of the magnetic state, whose order, uneven filling of the orbitals or slight distortion can give a site a gradient or an asymmetry that the structure's symmetry forbids. Where it makes a site's atoms differ, the largest is given. An NQR line leaves out the hyperfine field of that order, which would split it."], "caution": "Some of these results are doubtful; see the notes after them.", "values": {"sites": {"Ba1": {"Vzz_1e21_V_per_m2": 8.0, "asymmetry": 0.62, "isotope": "137Ba", "quadrupole_coupling_size_MHz": 45.7, "highest_NQR_line_MHz": 24.3}, "Ba2": {"Vzz_1e21_V_per_m2": 7.44, "asymmetry": 0.46, "isotope": "137Ba", "quadrupole_coupling_size_MHz": 42.5, "highest_NQR_line_MHz": 22.0}, "Ba3": {"Vzz_1e21_V_per_m2": 6.52, "asymmetry": 0.33, "isotope": "137Ba", "quadrupole_coupling_size_MHz": 37.2, "highest_NQR_line_MHz": 18.9}, "Ba4": {"Vzz_1e21_V_per_m2": 4.19, "asymmetry": 0.45, "isotope": "137Ba", "quadrupole_coupling_size_MHz": 23.9, "highest_NQR_line_MHz": 12.4}, "In": {"Vzz_1e21_V_per_m2": -2.94, "asymmetry": 0.94, "Vzz_axis": "at 83° to its shortest bond (to Ba)", "isotope": "115In", "quadrupole_coupling_size_MHz": 54.9, "highest_NQR_line_MHz": 8.47}, "P": {"Vzz_1e21_V_per_m2": 3.3, "asymmetry": 0.45}}}, "structure": {"cell": {"a": 18.523, "b": 8.48, "c": 12.193, "beta": 111.82}, "sites": [["Ba", "4e", 0, 0.1469, 0.25], ["Ba", "8f", 0.1003, 0.2696, 0.6243], ["Ba", "8f", 0.132, 0.2338, 0.0089], ["Ba", "8f", 0.1921, 0.412, 0.3498], ["In", "8f", 0.2066, -0.0046, 0.841], ["P", "4e", 0, 0.5333, 0.25]], "relaxed_in": "r²SCAN", "starting_structure": "a calculated one from the Alexandria database"}, "ground_state": {"method": "r²SCAN", "program": "dft", "energy_above_hull_meV_per_atom": 78, "magnetic_order": "ferromagnetic"}, "notes_on_the_results": {"notes": ["By Löwdin's projections in the DFT code, In's p orbital along the axis of Vzz holds 0.87 electrons, and the two across it 0.81 each on average. These counts move charge from anions to cations, so they compare only between sites with like neighbours, and to about 0.03 electron. In our tests an imbalance of under 0.2 electron followed the gradient poorly.", "At Ba1, Ba2, Ba3, Ba4 and P, a coarser mesh of k-points may change the gradient by up to a quarter, or by 0.04 × 10²¹ V/m² where it is small.", "Where the asymmetry is near 1, Vzz's sign and axis say little.", "The remaining notes are on the crystal's structure and ground state.", "DFT often gives a metal weak moments that the real one lacks, so this one's may not be real."]}, "run_times": {"this_property": ["r²SCAN single point with electric field gradients (20 atoms, 240 k-points, spin-polarised): 8.1 min on 16 vCPUs (Intel Xeon).", "r²SCAN single point with electric field gradients on a coarser k-mesh as a check (20 atoms, 108 k-points, spin-polarised): 82 s on 16 vCPUs (Intel Xeon).", "r²SCAN single point, 2 runs (20 atoms, 108 k-points, spin-polarised): 2.3 to 2.9 min each on 16 vCPUs.", "Together these used 3.9 vCPU-hours."]}}